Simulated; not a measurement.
{"material": "amorphous Al₀.₈Ti₀.₂O₁.₆ on Si₃Ge", "family": "amorphous insulators on silicon, germanium and other cubic channels", "design": {"channel": "Si3Ge", "host": "Al", "guest": "Ti", "share": 0.2, "nitrogen": 0}, "what": "one periodic stack of amorphous Al₀.₈Ti₀.₂O₁.₆ and Si₃Ge(001), with two interfaces", "formula": "Al40Ti10Ge24O96Si64", "method": "A stack is periodic, with two abrupt interfaces on Si₃Ge(001), and has no native oxide, interlayer, hydrogen or fixed charge. The insulator has just enough extra anions to take the electrons of the faces' cut bonds. The channel is an unstrained, ordered cell of eight atoms, and not a random alloy. The insulator was melted and quenched between the faces by the learned potential PET-MAD, with every mass set to 25 u, under restraints that keep the channel whole, its back bonds free of anions, the anions apart and the film unpolarised. Then r²SCAN relaxed it for up to about eight steps at one k-point, with the channel's inner planes held, and lined up the two sides by the potentials at their atoms. The insulator's edges are medians over 6 cells of the glass alone, which PET-MAD quenched and r²SCAN relaxed. They are from PBE0 with 1/ε∞ of exact exchange, in one snapshot of PET-MAD's zero-point and 300 K vibrations. The channel's edges are HSE06's at r²SCAN's lattice, with the valence edge raised as spin–orbit coupling raises r²SCAN's. The code is our DFT code, but for the channel's lattice and spin–orbit shift and the glass's ε∞, which are VASP's.", "check_against_measurements": {"summary": "This method failed its check, against internal photoemission from one group on 12 channels and photoemission from seven groups on silicon. Between channels, a change in the insulator's conduction edge over the channel's valence edge was 0.68 eV off (root mean square), where 0.5 was allowed and predicting no change gives 0.70. A change of insulator was 0.69 eV off for electrons, against 0.64, and 0.87 for holes, against 0.92. Without silica, both were about twice as far off as predicting no change. Against internal photoemission, the conduction edges of insulators other than silica lay 0.5 eV too low on silicon, on average, and 0.5 eV too high on germanium. Barriers for holes were 0.7 eV too high on average, and Al₂O₃'s and HfO₂'s on silicon 0.9 to 2.3 eV too high. Nine of the alloy channels weren't compared, SiGe among them. The channel's gap, which the barrier for electrons subtracts, is unchecked, as are the density, the permittivity and the bonds.", "properties": {}}, "caveats": ["The potential feels no long-range field, and it sets where the ions near the interface end up, and so the interface's dipole. Melting eight pairs again in r²SCAN moved their mean barriers by up to 0.7 eV, and the standard errors leave that out.", "A stack has a gap if r²SCAN gives it over 0.3 eV at its one k-point. The others are averaged in, and the mean is unsound if they are the majority.", "By our own rule, a cell is partly crystallised if its cations' strongest Bragg peak is over half a perfect crystal's. Glassy ones have 0.15 to 0.4 of it, and some lie between.", "The hybrid's gaps of these glasses can miss those of real films by about 2 eV either way. Silica's is 9.9 eV against a measured 8.9 (Afanas'ev and Stesmans, 2000)."], "against_photoemission": "This very pair wasn't compared. In the check's Al₂O₃ on Si, the insulator's conduction edge over the channel's valence edge is 1.37 eV below the median of 4 series of measurements (whose values span 0.6 eV), and the barrier for holes is 1.87 eV above the median of 6 series of measurements (whose values span 1.0 eV). This design may miss by another amount.", "this_stack": {"electron_barrier_ev": null, "hole_barrier_ev": null, "r2scan_gap_at_one_k_point_ev": 0.218}, "mean_of_all_stacks": {"electron_barrier_ev": null, "hole_barrier_ev": null, "percent_with_a_gap": 20.0}, "partly_crystallised": false, "strongest_bragg_peak_of_the_cations": 0.185, "mean_atom_of_the_channel_faces": {"bonds_to_insulator_anions": 1.938, "bonds_to_insulator_cations": 0.0, "bonds_along_the_face": 0.0, "share_with_under_four_bonds": 0.062}, "largest_force_left_ev_angstrom": 0.169, "quench_ps": 14.4, "structure_from_learned_potential": {"lattice_angstrom": [[10.99, 0.0, 0.0], [0.0, 10.99, 0.0], [0.0, 0.0, 31.048]], "sites_fractional": [["Si", 0.99, 0.9851, 0.4476], ["Si", 0.2698, 0.2723, 0.4486], ["Si", 0.9777, 0.486, 0.4425], ["Si", 0.2999, 0.7793, 0.4459], ["Si", 0.501, 0.9887, 0.447], ["Si", 0.7807, 0.2754, 0.4463], ["Si", 0.4765, 0.4789, 0.4481], ["Si", 0.7757, 0.7882, 0.4432], ["Ge", 0.1262, 0.3746, 0.4018], ["Si", 0.3828, 0.1311, 0.404], ["Ge", 0.132, 0.871, 0.4042], ["Si", 0.3883, 0.6293, 0.4007], ["Ge", 0.6253, 0.3741, 0.4036], ["Si", 0.8855, 0.1294, 0.4018], ["Ge", 0.6311, 0.8833, 0.3978], ["Si", 0.8762, 0.6341, 0.4003], ["Si", 0.0041, 0.2513, 0.355], ["Ge", 0.2535, 0.0046, 0.3574], ["Si", 0.0052, 0.7514, 0.3556], ["Ge", 0.2529, 0.5056, 0.3562], ["Si", 0.5022, 0.2505, 0.3561], ["Ge", 0.7571, 0.0104, 0.3542], ["Si", 0.5064, 0.752, 0.3544], ["Ge", 0.7489, 0.5044, 0.3561], ["Si", 0.1236, 0.1264, 0.3097], ["Si", 0.3764, 0.3736, 0.3097], ["Si", 0.1236, 0.6264, 0.3097], ["Si", 0.3764, 0.8736, 0.3097], ["Si", 0.6236, 0.1264, 0.3097], ["Si", 0.8764, 0.3736, 0.3097], ["Si", 0.6236, 0.6264, 0.3097], ["Si", 0.8764, 0.8736, 0.3097], ["Si", 0.9986, 0.0014, 0.2665], ["Si", 0.2514, 0.2486, 0.2665], ["Si", 0.9986, 0.5014, 0.2665], ["Si", 0.2514, 0.7486, 0.2665], ["Si", 0.4986, 0.0014, 0.2665], ["Si", 0.7514, 0.2486, 0.2665], ["Si", 0.4986, 0.5014, 0.2665], ["Si", 0.7514, 0.7486, 0.2665], ["Ge", 0.1236, 0.3736, 0.2222], ["Si", 0.3764, 0.1264, 0.2222], ["Ge", 0.1236, 0.8736, 0.2222], ["Si", 0.3764, 0.6264, 0.2222], ["Ge", 0.6236, 0.3736, 0.2222], ["Si", 0.8764, 0.1264, 0.2222], ["Ge", 0.6236, 0.8736, 0.2222], ["Si", 0.8764, 0.6264, 0.2222], ["Si", 0.9986, 0.2486, 0.177], ["Ge", 0.2514, 0.0014, 0.177], ["Si", 0.9986, 0.7486, 0.177], ["Ge", 0.2514, 0.5014, 0.177], ["Si", 0.4986, 0.2486, 0.177], ["Ge", 0.7514, 0.0014, 0.177], ["Si", 0.4986, 0.7486, 0.177], ["Ge", 0.7514, 0.5014, 0.177], ["Si", 0.1236, 0.1264, 0.1327], ["Si", 0.3764, 0.3736, 0.1327], ["Si", 0.1236, 0.6264, 0.1327], ["Si", 0.3764, 0.8736, 0.1327], ["Si", 0.6236, 0.1264, 0.1327], ["Si", 0.8764, 0.3736, 0.1327], ["Si", 0.6236, 0.6264, 0.1327], ["Si", 0.8764, 0.8736, 0.1327], ["Si", 0.9991, 0.0024, 0.0894], ["Si", 0.2499, 0.2507, 0.089], ["Si", 0.9991, 0.5017, 0.0892], ["Si", 0.2495, 0.7502, 0.0907], ["Si", 0.5024, 0.9982, 0.0909], ["Si", 0.7507, 0.2505, 0.0898], ["Si", 0.4978, 0.502, 0.089], ["Si", 0.7514, 0.748, 0.0894], ["Ge", 0.1233, 0.3752, 0.0443], ["Si", 0.3833, 0.1281, 0.049], ["Ge", 0.1168, 0.868, 0.0468], ["Si", 0.378, 0.6335, 0.0469], ["Ge", 0.6235, 0.3765, 0.0456], ["Si", 0.881, 0.1321, 0.0461], ["Ge", 0.6231, 0.8688, 0.0459], ["Si", 0.8754, 0.6278, 0.0454], ["Si", 0.9726, 0.2799, 0.0005], ["Ge", 0.271, 0.9805, 0.0087], ["Si", 0.0115, 0.7323, 0.9993], ["Ge", 0.2338, 0.5287, 0.002], ["Si", 0.5252, 0.2252, 0.0036], ["Ge", 0.7411, 0.0134, 0.0038], ["Si", 0.4786, 0.7708, 0.0001], ["Ge", 0.7539, 0.4991, 0.997], ["O", 0.595, 0.304, 0.6588], ["Al", 0.3476, 0.2735, 0.5821], ["O", 0.3923, 0.8916, 0.4588], ["Al", 0.7751, 0.6675, 0.8511], ["O", 0.2287, 0.3803, 0.5864], ["O", 0.7802, 0.9722, 0.952], ["Al", 0.7792, 0.4251, 0.7994], ["Al", 0.0066, 0.6623, 0.6449], ["O", 0.7107, 0.0512, 0.7396], ["O", 0.9822, 0.0817, 0.6425], ["O", 0.3877, 0.8185, 0.7045], ["O", 0.3409, 0.6265, 0.864], ["O", 0.7997, 0.1852, 0.8733], ["O", 0.2218, 0.2279, 0.495], ["O", 0.6621, 0.3991, 0.7485], ["O", 0.8804, 0.8863, 0.4616], ["O", 0.8244, 0.0647, 0.5576], ["O", 0.4276, 0.3271, 0.7291], ["O", 0.3774, 0.8724, 0.9875], ["Al", 0.3263, 0.0507, 0.6149], ["O", 0.7546, 0.7994, 0.8117], ["O", 0.7393, 0.4048, 0.6002], ["O", 0.8953, 0.0326, 0.7901], ["O", 0.7005, 0.0273, 0.641], ["Ti", 0.1482, 0.1508, 0.9252], ["O", 0.034, 0.9326, 0.7149], ["O", 0.8702, 0.3804, 0.9934], ["O", 0.0753, 0.876, 0.805], ["O", 0.2089, 0.0403, 0.9613], ["O", 0.3516, 0.5735, 0.7356], ["Al", 0.7223, 0.665, 0.6708], ["O", 0.9594, 0.4874, 0.5709], ["Al", 0.0354, 0.9844, 0.7657], ["Al", 0.3387, 0.8296, 0.6469], ["O", 0.6254, 0.1226, 0.9941], ["O", 0.3279, 0.422, 0.6639], ["Ti", 0.0599, 0.3663, 0.5928], ["O", 0.9464, 0.6529, 0.8505], ["O", 0.996, 0.1863, 0.7334], ["O", 0.0933, 0.0756, 0.8761], ["O", 0.5505, 0.1918, 0.7936], ["O", 0.1153, 0.6341, 0.9884], ["O", 0.7463, 0.7581, 0.901], ["Al", 0.3351, 0.7945, 0.8591], ["O", 0.1895, 0.3497, 0.7461], ["O", 0.9571, 0.7927, 0.9569], ["O", 0.28, 0.7165, 0.4919], ["Al", 0.6164, 0.3119, 0.5993], ["Al", 0.0297, 0.7911, 0.8509], ["O", 0.3751, 0.1965, 0.6341], ["Al", 0.7967, 0.5453, 0.5851], ["O", 0.0999, 0.7122, 0.55], ["O", 0.1369, 0.4762, 0.8793], ["O", 0.802, 0.2131, 0.6956], ["O", 0.3387, 0.7675, 0.7995], ["Al", 0.1461, 0.1215, 0.5281], ["O", 0.2699, 0.8143, 0.5886], ["Al", 0.9588, 0.0866, 0.5841], ["O", 0.338, 0.9761, 0.8507], ["Al", 0.852, 0.8615, 0.9228], ["Al", 0.6757, 0.4174, 0.6906], ["O", 0.3707, 0.6645, 0.6498], ["O", 0.52, 0.5234, 0.495], ["Al", 0.2666, 0.7037, 0.5455], ["O", 0.0407, 0.218, 0.5641], ["O", 0.5976, 0.5608, 0.6827], ["Al", 0.5346, 0.4799, 0.8552], ["Ti", 0.0319, 0.4879, 0.8366], ["O", 0.6639, 0.0193, 0.8379], ["Al", 0.8385, 0.1507, 0.7531], ["O", 0.9293, 0.4811, 0.7752], ["O", 0.4448, 0.9421, 0.6239], ["O", 0.2282, 0.9658, 0.65], ["O", 0.4771, 0.379, 0.5781], ["O", 0.0809, 0.9917, 0.5674], ["Al", 0.463, 0.6581, 0.7], ["O", 0.467, 0.2715, 0.9603], ["Al", 0.2981, 0.4272, 0.7194], ["Al", 0.5034, 0.9901, 0.849], ["O", 0.6357, 0.6042, 0.5673], ["O", 0.4434, 0.4752, 0.8062], ["O", 0.9125, 0.8965, 0.8705], ["Al", 0.2889, 0.4998, 0.8973], ["Ti", 0.1781, 0.9903, 0.8384], ["O", 0.0333, 0.5506, 0.4848], ["Al", 0.9552, 0.2117, 0.6775], ["O", 0.2852, 0.1264, 0.5662], ["O", 0.873, 0.4248, 0.8511], ["Ti", 0.2879, 0.5323, 0.6222], ["O", 0.877, 0.3845, 0.459], ["Al", 0.9885, 0.6093, 0.5326], ["O", 0.0486, 0.2982, 0.8222], ["Al", 0.698, 0.7055, 0.7696], ["Ti", 0.5288, 0.3505, 0.7775], ["Al", 0.6799, 0.1121, 0.6859], ["O", 0.5142, 0.1488, 0.8767], ["O", 0.177, 0.8232, 0.8723], ["O", 0.4861, 0.9583, 0.7848], ["O", 0.4264, 0.4082, 0.8877], ["Ti", 0.9123, 0.5578, 0.7251], ["O", 0.5493, 0.72, 0.75], ["Ti", 0.613, 0.9064, 0.6186], ["Al", 0.1117, 0.8442, 0.5819], ["O", 0.7341, 0.2206, 0.4922], ["Al", 0.1065, 0.2425, 0.7726], ["O", 0.3591, 0.5876, 0.5667], ["O", 0.0197, 0.3264, 0.646], ["O", 0.616, 0.6027, 0.8739], ["O", 0.6601, 0.8636, 0.5654], ["Al", 0.4264, 0.2551, 0.907], ["O", 0.5734, 0.026, 0.4909], ["O", 0.2973, 0.5046, 0.9524], ["O", 0.812, 0.2617, 0.7927], ["O", 0.5208, 0.1178, 0.7039], ["O", 0.3695, 0.3795, 0.4593], ["O", 0.8466, 0.6671, 0.5471], ["O", 0.0353, 0.629, 0.6988], ["Al", 0.5028, 0.5245, 0.5498], ["O", 0.0311, 0.2314, 0.9564], ["O", 0.2691, 0.2393, 0.9069], ["O", 0.6945, 0.7415, 0.4829], ["O", 0.1529, 0.0877, 0.7865], ["O", 0.4926, 0.8368, 0.8759], ["Al", 0.701, 0.7309, 0.5377], ["O", 0.7907, 0.6866, 0.7234], ["O", 0.6016, 0.1737, 0.5721], ["O", 0.0359, 0.8182, 0.6315], ["Al", 0.4322, 0.83, 0.7586], ["Al", 0.069, 0.9532, 0.663], ["O", 0.5392, 0.7144, 0.9578], ["O", 0.628, 0.7846, 0.6566], ["Al", 0.8059, 0.9479, 0.8284], ["Al", 0.4529, 0.2494, 0.6794], ["O", 0.7266, 0.579, 0.8034], ["Al", 0.6561, 0.1882, 0.8478], ["O", 0.6334, 0.3637, 0.8345], ["O", 0.8271, 0.4613, 0.6899], ["Al", 0.9008, 0.2646, 0.8428], ["Ti", 0.6852, 0.1014, 0.529], ["O", 0.1322, 0.5747, 0.6242], ["O", 0.8441, 0.6381, 0.6331], ["Al", 0.5612, 0.0715, 0.7573], ["Al", 0.5876, 0.7334, 0.9053], ["O", 0.0581, 0.0475, 0.4876], ["Ti", 0.3145, 0.598, 0.7976], ["O", 0.1618, 0.5658, 0.8018]]}, "structure_after_r2scan": {"lattice_angstrom": [[10.99, 0.0, 0.0], [0.0, 10.99, 0.0], [0.0, 0.0, 31.048]], "sites_fractional": [["Si", 0.9834, 0.9792, 0.4434], ["Si", 0.265, 0.2655, 0.4459], ["Si", 0.9742, 0.4795, 0.4393], ["Si", 0.2925, 0.7746, 0.4431], ["Si", 0.4946, 0.9836, 0.443], ["Si", 0.7762, 0.2693, 0.4413], ["Si", 0.4691, 0.4751, 0.4444], ["Si", 0.7711, 0.781, 0.4407], ["Ge", 0.1231, 0.3696, 0.4001], ["Si", 0.3794, 0.1278, 0.4024], ["Ge", 0.128, 0.8673, 0.4022], ["Si", 0.3836, 0.6268, 0.3992], ["Ge", 0.6201, 0.3713, 0.4018], ["Si", 0.882, 0.1248, 0.3992], ["Ge", 0.6278, 0.878, 0.3962], ["Si", 0.8751, 0.6305, 0.3991], ["Si", 0.001, 0.2482, 0.3535], ["Ge", 0.2516, 0.002, 0.3561], ["Si", 0.0024, 0.7486, 0.3543], ["Ge", 0.2504, 0.5026, 0.355], ["Si", 0.4988, 0.2477, 0.3548], ["Ge", 0.7539, 0.0067, 0.3527], ["Si", 0.5029, 0.7488, 0.3531], ["Ge", 0.7475, 0.5021, 0.3551], ["Si", 0.1236, 0.1264, 0.3097], ["Si", 0.3764, 0.3736, 0.3097], ["Si", 0.1236, 0.6264, 0.3097], ["Si", 0.3764, 0.8736, 0.3097], ["Si", 0.6236, 0.1264, 0.3097], ["Si", 0.8764, 0.3736, 0.3097], ["Si", 0.6236, 0.6264, 0.3097], ["Si", 0.8764, 0.8736, 0.3097], ["Si", 0.9986, 0.0014, 0.2665], ["Si", 0.2514, 0.2486, 0.2665], ["Si", 0.9986, 0.5014, 0.2665], ["Si", 0.2514, 0.7486, 0.2665], ["Si", 0.4986, 0.0014, 0.2665], ["Si", 0.7514, 0.2486, 0.2665], ["Si", 0.4986, 0.5014, 0.2665], ["Si", 0.7514, 0.7486, 0.2665], ["Ge", 0.1236, 0.3736, 0.2222], ["Si", 0.3764, 0.1264, 0.2222], ["Ge", 0.1236, 0.8736, 0.2222], ["Si", 0.3764, 0.6264, 0.2222], ["Ge", 0.6236, 0.3736, 0.2222], ["Si", 0.8764, 0.1264, 0.2222], ["Ge", 0.6236, 0.8736, 0.2222], ["Si", 0.8764, 0.6264, 0.2222], ["Si", 0.9986, 0.2486, 0.177], ["Ge", 0.2514, 0.0014, 0.177], ["Si", 0.9986, 0.7486, 0.177], ["Ge", 0.2514, 0.5014, 0.177], ["Si", 0.4986, 0.2486, 0.177], ["Ge", 0.7514, 0.0014, 0.177], ["Si", 0.4986, 0.7486, 0.177], ["Ge", 0.7514, 0.5014, 0.177], ["Si", 0.1236, 0.1264, 0.1327], ["Si", 0.3764, 0.3736, 0.1327], ["Si", 0.1236, 0.6264, 0.1327], ["Si", 0.3764, 0.8736, 0.1327], ["Si", 0.6236, 0.1264, 0.1327], ["Si", 0.8764, 0.3736, 0.1327], ["Si", 0.6236, 0.6264, 0.1327], ["Si", 0.8764, 0.8736, 0.1327], ["Si", 0.9983, 0.0021, 0.0883], ["Si", 0.2501, 0.2497, 0.0879], ["Si", 0.0032, 0.4974, 0.0889], ["Si", 0.2486, 0.7492, 0.0896], ["Si", 0.5021, 0.9972, 0.0899], ["Si", 0.7513, 0.2485, 0.089], ["Si", 0.4956, 0.5031, 0.0888], ["Si", 0.7493, 0.7501, 0.0891], ["Ge", 0.1237, 0.3715, 0.041], ["Si", 0.3794, 0.1231, 0.0465], ["Ge", 0.114, 0.8658, 0.0441], ["Si", 0.3747, 0.6305, 0.0445], ["Ge", 0.6068, 0.364, 0.0444], ["Si", 0.877, 0.1282, 0.0435], ["Ge", 0.6205, 0.8672, 0.0433], ["Si", 0.8833, 0.634, 0.0465], ["Si", 0.9719, 0.2729, 0.9984], ["Ge", 0.2695, 0.9746, 0.0058], ["Si", 0.0145, 0.7269, 0.9953], ["Ge", 0.234, 0.5252, 0.9988], ["Si", 0.5171, 0.2122, 0.9982], ["Ge", 0.7365, 0.0112, 0.0009], ["Si", 0.4748, 0.7669, 0.998], ["Ge", 0.772, 0.4749, 0.0147], ["O", 0.5645, 0.2811, 0.6548], ["Al", 0.33, 0.2542, 0.5771], ["O", 0.3858, 0.8868, 0.4547], ["Al", 0.7596, 0.6497, 0.8486], ["O", 0.2122, 0.3619, 0.5826], ["O", 0.7746, 0.9602, 0.9496], ["Al", 0.7667, 0.4075, 0.7965], ["Al", 0.9917, 0.6462, 0.644], ["O", 0.6913, 0.0664, 0.7295], ["O", 0.9625, 0.0651, 0.6383], ["O", 0.3724, 0.7958, 0.6991], ["O", 0.3262, 0.6138, 0.8588], ["O", 0.7806, 0.1699, 0.8715], ["O", 0.2175, 0.2209, 0.4927], ["O", 0.654, 0.3738, 0.7416], ["O", 0.8742, 0.8817, 0.4576], ["O", 0.8135, 0.0458, 0.552], ["O", 0.4048, 0.3136, 0.7283], ["O", 0.3775, 0.8706, 0.9831], ["Al", 0.31, 0.0311, 0.6113], ["O", 0.7341, 0.7814, 0.8103], ["O", 0.712, 0.404, 0.612], ["O", 0.869, 0.0032, 0.7858], ["O", 0.6706, 0.0191, 0.637], ["Ti", 0.1366, 0.1348, 0.9223], ["O", 0.0144, 0.9163, 0.711], ["O", 0.8708, 0.3772, 0.9859], ["O", 0.0568, 0.8544, 0.8018], ["O", 0.2033, 0.0258, 0.9567], ["O", 0.3324, 0.5562, 0.7308], ["Al", 0.7106, 0.6459, 0.671], ["O", 0.9334, 0.4636, 0.5683], ["Al", 0.0121, 0.9579, 0.7626], ["Al", 0.3223, 0.8075, 0.6427], ["O", 0.625, 0.1211, 0.9858], ["O", 0.3119, 0.395, 0.6615], ["Ti", 0.0436, 0.3477, 0.5892], ["O", 0.9323, 0.6374, 0.846], ["O", 0.957, 0.1729, 0.7285], ["O", 0.0787, 0.0605, 0.8724], ["O", 0.5384, 0.1789, 0.7888], ["O", 0.1162, 0.629, 0.9824], ["O", 0.7336, 0.7441, 0.898], ["Al", 0.3212, 0.7808, 0.8538], ["O", 0.1611, 0.3243, 0.7381], ["O", 0.9518, 0.7765, 0.9522], ["O", 0.2666, 0.7159, 0.4896], ["Al", 0.595, 0.3036, 0.5978], ["Al", 0.0145, 0.7756, 0.8494], ["O", 0.3543, 0.1786, 0.6287], ["Al", 0.7786, 0.5335, 0.5857], ["O", 0.0814, 0.6919, 0.5476], ["O", 0.1248, 0.463, 0.8757], ["O", 0.7719, 0.2318, 0.6763], ["O", 0.3226, 0.7534, 0.794], ["Al", 0.1379, 0.1099, 0.524], ["O", 0.2515, 0.7897, 0.5864], ["Al", 0.9465, 0.0673, 0.5795], ["O", 0.3223, 0.9629, 0.8422], ["Al", 0.8404, 0.8459, 0.9212], ["Al", 0.6861, 0.3881, 0.6771], ["O", 0.3585, 0.6394, 0.6451], ["O", 0.5085, 0.5193, 0.4919], ["Al", 0.2468, 0.6846, 0.542], ["O", 0.0273, 0.2007, 0.5597], ["O", 0.5884, 0.5381, 0.6793], ["Al", 0.5211, 0.467, 0.8505], ["Ti", 0.0188, 0.4715, 0.8333], ["O", 0.6473, 0.0052, 0.8338], ["Al", 0.8175, 0.1297, 0.755], ["O", 0.9183, 0.46, 0.7733], ["O", 0.4262, 0.9196, 0.6189], ["O", 0.2101, 0.9474, 0.646], ["O", 0.4578, 0.3643, 0.5739], ["O", 0.0671, 0.9719, 0.5636], ["Al", 0.4529, 0.6343, 0.6957], ["O", 0.4583, 0.2624, 0.9552], ["Al", 0.2748, 0.4098, 0.7174], ["Al", 0.4871, 0.9783, 0.8445], ["O", 0.6206, 0.5818, 0.5639], ["O", 0.4398, 0.4712, 0.8], ["O", 0.8978, 0.8808, 0.8678], ["Al", 0.277, 0.4885, 0.8937], ["Ti", 0.1601, 0.9751, 0.8341], ["O", 0.026, 0.5345, 0.4839], ["Al", 0.9275, 0.198, 0.6718], ["O", 0.2723, 0.1053, 0.5613], ["O", 0.8586, 0.4109, 0.849], ["Ti", 0.2709, 0.5101, 0.6192], ["O", 0.8705, 0.3792, 0.4535], ["Al", 0.9694, 0.5884, 0.5309], ["O", 0.0306, 0.2813, 0.8192], ["Al", 0.6792, 0.6899, 0.7676], ["Ti", 0.521, 0.3385, 0.7713], ["Al", 0.6463, 0.1259, 0.6764], ["O", 0.496, 0.1354, 0.8716], ["O", 0.1643, 0.8102, 0.8678], ["O", 0.4761, 0.943, 0.7774], ["O", 0.4097, 0.3936, 0.881], ["Ti", 0.9011, 0.5571, 0.7271], ["O", 0.5322, 0.7001, 0.7462], ["Ti", 0.5961, 0.887, 0.6172], ["Al", 0.0946, 0.8248, 0.5793], ["O", 0.7316, 0.2156, 0.4879], ["Al", 0.0767, 0.2251, 0.7678], ["O", 0.337, 0.5664, 0.5625], ["O", 0.0055, 0.3079, 0.6419], ["O", 0.6013, 0.591, 0.8699], ["O", 0.6421, 0.8399, 0.5646], ["Al", 0.4114, 0.243, 0.9029], ["O", 0.5672, 0.0209, 0.4871], ["O", 0.2933, 0.4963, 0.9482], ["O", 0.7976, 0.2435, 0.7927], ["O", 0.4878, 0.1074, 0.6988], ["O", 0.3623, 0.3755, 0.455], ["O", 0.8295, 0.6485, 0.5452], ["O", 0.0241, 0.621, 0.6981], ["Al", 0.4832, 0.5102, 0.5462], ["O", 0.0236, 0.221, 0.9532], ["O", 0.2548, 0.2238, 0.902], ["O", 0.6889, 0.7339, 0.4802], ["O", 0.1216, 0.0698, 0.7816], ["O", 0.4772, 0.8242, 0.871], ["Al", 0.6854, 0.7126, 0.5346], ["O", 0.777, 0.6839, 0.7226], ["O", 0.5989, 0.175, 0.5664], ["O", 0.0194, 0.8007, 0.6288], ["Al", 0.4176, 0.814, 0.7528], ["Al", 0.0511, 0.9376, 0.6593], ["O", 0.5311, 0.7074, 0.955], ["O", 0.6151, 0.7656, 0.6554], ["Al", 0.7858, 0.9273, 0.8278], ["Al", 0.4175, 0.2434, 0.6758], ["O", 0.7156, 0.5617, 0.7992], ["Al", 0.6399, 0.1749, 0.844], ["O", 0.6204, 0.3509, 0.8301], ["O", 0.8204, 0.4688, 0.6898], ["Al", 0.8854, 0.2511, 0.8436], ["Ti", 0.6789, 0.0976, 0.5239], ["O", 0.1147, 0.5532, 0.6221], ["O", 0.8306, 0.6283, 0.631], ["Al", 0.5404, 0.0636, 0.7501], ["Al", 0.5737, 0.7226, 0.902], ["O", 0.0525, 0.0395, 0.4836], ["Ti", 0.3028, 0.5833, 0.7931], ["O", 0.1514, 0.5395, 0.7965]]}, "definitions": "The barrier for holes is the channel's valence edge less the insulator's, and that for electrons is the insulator's conduction edge less the channel's. By our own rule, the glass's valence edge passes over one filled level for every 20 anions, which in oxides usually puts it 0.2 to 0.7 eV under the highest, and with nitrogen can put it further. Its conduction edge passes over up to as many empty levels that are spread over fewer than ten atoms.", "notes_on_the_results": {"why_null": "Most of this design's stacks have no gap, so charge can cross their interfaces and pin the line-up. The mean barriers are left null, as are those of each stack with no gap."}, "run_times": ["r²SCAN and HSE06 on the channel's crystal in our DFT code (8 atoms): 120 s on 16 vCPUs (Intel Xeon).", "melt, quench and vibrations of the glass with PET-MAD, 6 runs (117 atoms): 1,139 to 1,204 s each on 4 vCPUs (Intel Xeon).", "r²SCAN relaxation of the glass in our DFT code, 6 runs (117 atoms): 172 to 680 s each on 16 vCPUs (AMD EPYC, Intel Xeon).", "levels of the glass in our DFT code, once with HSE06 and twice with dielectric-dependent PBE0, 6 runs (117 atoms): 210 to 465 s each on 16 vCPUs (AMD EPYC).", "melt and quench of the insulator on the channel with PET-MAD, 10 runs (234 atoms): 665 to 1,582 s each on 16 vCPUs (AMD EPYC, Intel Xeon).", "r²SCAN relaxation of the stack in our DFT code, 10 runs (234 atoms): 103 to 419 s each on 16 vCPUs (AMD EPYC, Intel Xeon)."]}